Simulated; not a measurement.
{"formula": "CaTi2O(PO4)2", "space_group": "Pnma", "property": "refractive index and optical absorption", "method": {"name": "r²SCAN+U by independent particles, moved to HSE06's gap, without excitons, local fields, phonons or spin–orbit coupling", "program": "dft", "known_error": "We have no test on magnets, and in our tests on 54 other crystals with direct gaps over 1.2 eV, it missed the refractive index measured below the gap by 3% on average."}, "notes": ["In a magnet one shift for all transitions is crude, and those within an ion's own shell, which colour many such crystals, are missing.", "HSE06 can hold up moments and open a false gap in a compound that is really a metal, as many with one d electron or a mixed valence are.", "The onsets share the error of HSE06's gap. In our tests on seven magnetic oxides of Ti or V, HSE06's gap was 0.9 to 2.2 eV wider than the measured one.", "The remaining notes are on the crystal's structure and ground state.", "r²SCAN+U can choose the wrong magnetic order, or give one to a crystal that really has none.", "A U can give moments to a compound with one d electron that really has none, as it does the metal SrVO₃, and VO₂, whose ions really pair."], "caution": "The crystal's structure or ground state is in some doubt; see the notes after the results.", "structure": {"cell": {"a": 14.327, "b": 6.551, "c": 7.379}, "sites": [["Ca", "4c", 0.2192, 0.25, 0.1071], ["Ti", "4a", 0, 0, 0], ["Ti", "4c", 0.12, 0.25, 0.6516], ["P", "4c", 0.3113, 0.25, 0.6203], ["P", "4c", 0.4296, 0.25, 0.1377], ["O", "4c", 0.007, 0.25, 0.499], ["O", "4c", 0.065, 0.25, 0.8845], ["O", "4c", 0.24, 0.25, 0.464], ["O", "4c", 0.2524, 0.25, 0.7937], ["O", "4c", 0.4756, 0.25, 0.3301], ["O", "8d", 0.1268, 0.5565, 0.1144], ["O", "8d", 0.1356, 0.5647, 0.6258]], "relaxed_in": "r²SCAN+U (U = 1.4 eV on Ti)", "starting_structure": "a calculated one from the Materials Project"}, "values": {"refractive_index_at_long_wavelengths": 1.76, "electronic_permittivity": 3.1, "refractive_index_at_589_nm": 1.8, "refractive_index_at_589_nm_by_polarisation": {"along a": 1.81, "along b": 1.8, "along c": 1.78}, "birefringence_at_long_wavelengths": 0.031, "birefringence_at_589_nm": 0.025, "abbe_number": null, "onset_of_direct_absorption_at_1_per_μm_eV": 2.57, "onset_above_band_gap_eV": 0.31, "onset_of_direct_absorption_at_10_per_μm_eV": 5.61, "direct_absorption_at_589_nm_per_μm": 0, "efficiency_of_an_ideal_solar_cell_0.5_μm_thick_by_direct_absorption_percent": 6.5}, "ground_state": {"method": "r²SCAN+U", "program": "dft", "energy_above_hull_meV_per_atom": 0, "magnetic_order": "ferromagnetic", "kind_of_order_is_decided_in_this_method": false}, "notes_on_the_results": {"notes": ["Every transition is moved up by 1.12 eV, which makes the least direct gap 2.26 eV, as in HSE06. That is also its band gap.", "The transition across r²SCAN+U's least direct gap, at Γ, is forbidden or nearly so: its Kane energy 2|p|²/m is under 0.01 eV. No transition at that point up to 3.0 eV higher has a mean Kane energy of 1 eV.", "Direct absorption that is under 1 per μm, but can still matter in a thick piece, begins at the least direct gap of 2.26 eV.", "Some polarisation reaches 1 per μm at 2.51 eV, and each has done so by 2.90 eV. But they don't all reach it at once until 4.20 eV. By axis, it is first reached at 2.77 eV along a, 2.90 eV along b and 2.51 eV along c.", "Up to 9 eV, the mean ε₂, smoothed by 0.1 eV, has 5 peaks, of which the lowest in energy and the most prominent are 0.24 at 3.2 eV, 0.31 at 4.3 eV, 0.95 at 5.7 eV and 2.6 at 8.4 eV.", "The mean index rises by 0.0388 from 656 to 486 nm, for an Abbe number of 20.5, which doesn't count, since the crystal absorbs at or near those wavelengths.", "Sunlight (AM1.5G) offers 9.6 mA/cm² above the band gap of 2.26 eV, of which a film 500 nm thick on a mirror, with no reflection at its front, absorbs 3.6. With only the radiative loss of a perfect absorber with that gap, a film's efficiency would be 6.5%.", "The remaining notes are on the crystal's structure and ground state.", "The magnetic order is undecided, since the lowest states are too close to rank with confidence."]}, "run_times": {"this_property": ["HSE06 single point with band energies (56 atoms, 18 k-points, bands at 6 k-points, spin-polarised): 6.2 min on 32 vCPUs (AMD EPYC).", "r²SCAN+U single point with independent-particle optics (56 atoms, 60 k-points, 30-point k-mesh for the optics, 414 bands, k·p interpolation between the k-points, spin-polarised): 2.0 min on 16 vCPUs (AMD EPYC).", "r²SCAN+U single point with independent-particle optics (56 atoms, 60 k-points, 1 k-point for the optics, 130 empty bands, spin-polarised): 2.4 min on 16 vCPUs (AMD EPYC).", "Together these used 4.5 vCPU-hours."]}}